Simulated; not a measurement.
{"formula": "Ni7SbAs2", "space_group": "I4/mmm", "property": "plasma frequency and Fermi velocity", "method": {"name": "r²SCAN", "program": "The DFT code and BoltzTraP2 26.3.1", "known_error": "In our tests on 28 metals, its plasma frequencies missed the measured ones by 13% in the median and were mostly too high, most of all in the magnets Fe and FeSn, at 1.7 and 2.6 times the measured."}, "notes": ["BoltzTraP2 interpolated the bands from 975 irreducible k-points. The sums over the Fermi surface are at 300 K, without spin–orbit coupling. The plasma frequency is Drude's, unscreened. All electrons are taken to have one mean free path λ, which isn't calculated. Correlations that make electrons heavier are left out."], "values": {"plasma_frequency_eV": 4.29, "rms_fermi_velocity_1e5_m_per_s": 3.78, "resistivity_times_mean_free_path_1e-16_ohm_m2": 10.7, "lowest_plasma_frequency_eV": 2.67, "highest_plasma_frequency_eV": 4.9, "resistivity_times_mean_free_path_along_best_axis_1e-16_ohm_m2": 8.09, "resistivity_times_mean_free_path_along_worst_axis_1e-16_ohm_m2": 31.0}, "structure": {"cell": {"a": 3.801, "c": 17.921}, "sites": [["Ni", "2a", 0, 0, 0], ["Ni", "4d", 0, 0.5, 0.25], ["Ni", "8g", 0, 0.5, 0.0987], ["Sb", "2b", 0, 0, 0.5], ["As", "4e", 0, 0, 0.173]], "relaxed_in": "r²SCAN", "starting_structure": "a calculated one from the Alexandria database"}, "ground_state": {"method": "r²SCAN", "program": "dft", "energy_above_hull_meV_per_atom": 20, "magnetic_order": "none"}, "notes_on_the_results": {"notes": ["The plasma frequency is 4.90 eV in the ab plane and 2.67 along c, with a root mean square of 4.29. On their own k-mesh, these sums have 0.64 states per eV and atom at the Fermi level.", "The resistivity times λ is 8.09 × 10⁻¹⁶ Ω m² in the ab plane and 31.0 along c, with a harmonic mean of 10.7."]}, "run_times": {"this_property": ["r²SCAN single point with band energies (10 atoms, 400 k-points, bands at 65 k-points): 15 s on 4 vCPUs (AMD EPYC).", "r²SCAN single point with band energies, 6 runs (10 atoms, 400 k-points): from 9 s (bands at 157 k-points) to 26 s (bands at 975 k-points) on 16 vCPUs (AMD EPYC), summing to 1.7 min.", "BoltzTraP2, band interpolation and Boltzmann transport, 4 runs (10 atoms, 7 bands): from 4 s (65 irreducible k-points) to 13 s (975 irreducible k-points) on 4 vCPUs (Intel Xeon), summing to 26 s.", "Together these used 30 vCPU-minutes."]}}